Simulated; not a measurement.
{"formula": "AgBi6O4(PO4)4", "space_group": "P-1", "property": "band gap and magnetic moments under pressure", "method": {"name": "r²SCAN, from cells of slightly less and more volume with the shape and atoms relaxed, at 0 K", "program": "dft", "known_error": "In our tests of r²SCAN on nine mostly stiff crystals without moments, the gap's dE/d ln V was on average 1.0 eV from the measured one and its dE/dP 7 meV per GPa, though a soft crystal's error per GPa can be many times that, and those tests say nothing of a magnet's slopes."}, "notes": ["The slopes leave out spin–orbit coupling, which can change them.", "The remaining notes are on the crystal's structure and ground state.", "r²SCAN can choose the wrong magnetic order, or give one to a crystal that really has none."], "caution": "Some of these results are doubtful; see the notes after them.", "structure": {"cell": {"a": 6.919, "b": 7.494, "c": 9.285, "alpha": 106.36, "beta": 94.77, "gamma": 111.46}, "sites": [["Ag", "1a", 0, 0, 0], ["Bi", "2i", 0.1921, 0.7029, 0.6784], ["Bi", "2i", 0.3412, 0.1351, 0.5092], ["Bi", "2i", 0.4299, 0.7791, 0.0758], ["P", "2i", 0.0602, 0.264, 0.7683], ["P", "2i", 0.3462, 0.3957, 0.2432], ["O", "2i", 0.0593, 0.8051, 0.3994], ["O", "2i", 0.0887, 0.8254, 0.1305], ["O", "2i", 0.1221, 0.2343, 0.2352], ["O", "2i", 0.151, 0.4993, 0.8333], ["O", "2i", 0.2372, 0.1845, 0.7614], ["O", "2i", 0.3355, 0.9069, 0.8978], ["O", "2i", 0.3832, 0.3624, 0.0795], ["O", "2i", 0.351, 0.6084, 0.3173], ["O", "2i", 0.4449, 0.9656, 0.6284], ["O", "2i", 0.4822, 0.6279, 0.6546]], "relaxed_in": "r²SCAN", "starting_structure": "a guess, made by putting other elements into another crystal's structure, and relaxing or resizing it with learned potentials"}, "values": {"gap_slope_with_pressure_meV_per_GPa": -4.6, "gap_slope_with_log_volume_eV": 0.31, "least_direct_gap_slope_with_log_volume_eV": 1.82, "log_moment_slope_with_log_volume": null, "hydrostatic_bulk_modulus_GPa": 66.6}, "ground_state": {"method": "r²SCAN", "program": "dft", "energy_above_hull_meV_per_atom": 0, "band_gap_eV": 0.74, "band_gap_with_spin_orbit_eV": 0.73, "magnetic_order": "ferromagnetic", "kind_of_order_is_decided_in_this_method": false}, "notes_on_the_results": {"notes": ["With 2% less and more volume (steps of 0.02 in ln V), and the shape and atoms relaxed, in the same magnetic order, the pressure changes by +1.44 and −1.22 GPa, which is a bulk modulus of 66.6 GPa. Each 1% of volume changes a by 0.28%, b by 0.26% and c by 0.48%, and the angles too.", "The r²SCAN gap changes by −6 meV when squeezed and by +6 meV when stretched, so dE/d ln V is 0.31 eV and dE/dP is −4.6 meV per GPa.", "The least direct gap changes by −37 meV when squeezed and by +35 meV when stretched, so its dE/d ln V is 1.82 eV and its dE/dP is −27.2 meV per GPa.", "The moments are too weak for a slope, at 0.037 μB per atom. From the squeezed cell to the stretched one, the integral of the spin density's size is 0.037, 0.037 and 0.037 μB per atom.", "A slope of under 1 eV in the volume is within the method's error, so even its sign is unsure.", "The remaining notes are on the crystal's structure and ground state.", "The magnetic order is undecided, since the lowest states are too close to rank with confidence.", "The gap depends on the order: in r²SCAN and on the same k-points, another state, with opposed spins and no net moment, has a gap that is 0.09 eV wider.", "Without a U, the gap in r²SCAN of a compound with moments on an open d shell can be several times too narrow."]}, "run_times": {"this_property": ["r²SCAN relaxation in a fixed cell, 11 runs (31 atoms, 100 k-points, spin-polarised): from 66 s (4 steps) to 4.0 min (7 steps) on 16 vCPUs (AMD EPYC), summing to 28 min.", "r²SCAN single point with band energies, 3 runs (31 atoms, 100 k-points, spin-polarised): from 58 s (bands at 81 k-points) to 84 s (bands at 82 k-points) on 16 vCPUs (AMD EPYC), summing to 3.5 min.", "Together these used 8.5 vCPU-hours."]}}